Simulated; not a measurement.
{"film": "amorphous In–Zn oxide (In:Zn = 1:3)", "defect": "one added H", "method": "Plane-wave PAW DFT in VASP 6.6.1, with the potentials In_d, Ga_d_GW, Zn, O and H, at 450 eV, in a periodic amorphous cell of about 72 metal atoms, made self-consistent at the one k-point (¼, ¼, ¼). Each run begins with a rough one in PBEsol, which in a charged cell gives a BRMIX warning, as it starts from neutral atoms. Every run is a single point at a structure that r²SCAN relaxed in our DFT code, in a cell that a learned potential had quenched. A defect's structure is a minimum from a search about one site. It needn't be the lowest there, nor its charge the stable one. The cell has one defect for about 100 O, and a uniform background cancels any charge. Its O are matched to the perfect film's by the least movement, which also names any vacant site, and a distance from the defect is from the nearest of that site and its H. r²SCAN and LAK are meta-GGAs, and HSE06 is a screened hybrid. A shift is a core electron's binding energy, as XPS sees it, less its element's mean in the perfect cell. An initial-state shift has no hole, and is that of the depth of r²SCAN's 1s level, for the metals too. A shift with the hole comes from the cost in total energy of taking an electron from one atom's O 1s, In 3d, Ga 2p or Zn 2p shell and out of the cell, while the valence electrons relax, without spin, and the atoms and the other core electrons are held. That cost less the 1s level's depth is set against its mean over eight O, or two atoms of that metal, drawn at random from the perfect cell, and the difference is added to the initial-state shift. A defect's cell is aligned with the perfect one on the levels of the half of the atoms that lie furthest from the defect. The atoms described are any hydroxyl's O, the nearest metal to any H on metal and, where electrons are trapped, the nearby metal or pair of metals whose spheres gain most s electrons in r²SCAN. Beside an H, those must also match the metals that hold the electrons in our DFT code. If that leaves no O or no metal, the most changed one is added, which is that within 4 Å whose 1s level the defect moves most, up or down. In, Ga and Zn count as bonded to O within 2.65, 2.35 and 2.5 Å, and to H within 2.45, 2.2 and 2.25, and H to O within 1.3.", "film's_making": "The film is modelled by 7 cubic, periodic and stoichiometric cells of 153 atoms, with no surface and no hydrogen of their own. A learned potential cooled each from a melt, at 30 K/ps from 1,900 to 700 K, at no pressure. Most compositions were cooled more slowly, but those like this one then tend to crystallise. 3 more of this film's cells were dropped for beginning to crystallise. r²SCAN relaxed the cells to zero pressure, though a cube keeps a shear stress of about 1 GPa, and aged them: it put a vacancy (neutral, and +2) or a proton at each O, or a hydride beside each metal atom, relaxed, undid that and relaxed again, and kept any form that was over 0.04 eV lower with no O–O or metal–metal bond. A wider search can still find lower ones. A sputtered or ALD film isn't made so, and its structure may differ.", "known_errors": "An initial-state shift can have the wrong sign beside a defect: in our first 450 or so defects, r²SCAN's hole added 0.4 to 1.0 eV at a hydroxyl, and took 0.3 to 1.0 eV from a metal with trapped electrons, 0.2 ± 0.1 from a hydride's metal and 0.1 ± 0.2 from an O beside a vacancy. Beside a charged defect that was alone, with no free carriers, the shifts would be roughly 0.2 eV higher for each positive charge and lower for each negative one, which can be 100% of them, and that isn't added. The few drawn atoms leave the zero of the shifts with a hole unsure by about 0.04 eV, or 8% of a shift of 0.5 eV. In five defects' cells, a cutoff of 600 eV or four k-points moved r²SCAN's shifts by at most 0.01 eV, or 2% of their mean size. Between gases, such shifts were within about 5% of those of PySCF with all electrons, though each metal had only two or three gases. No larger cell was tried, and no second code has repeated a film.", "lab_check": "Against hydroxyls' measured O 1s shifts in eight crystalline hydroxides and oxyhydroxides, r²SCAN's were 14% (0.16 eV) off on average, mostly too small, which passes our bar of 25%. LAK's and HSE06's were 12% off. In amorphous InGaZnO₄, ZnGa₂O₄ and ZnAl₂O₄, seven separations of O 1s from a metal's line, less the same in that metal's own oxide, were 92% (0.23 eV) off in r²SCAN, which misses that bar, though the sources themselves scatter by 0.1 to 0.3 eV. The shifts of metal–metal bonds in GaSe and InSe had the right sign and were 33% too small, but are too few for a test. No shift at a vacancy or a hydride was checked.", "series": "XPS shifts: added H atoms in amorphous In–Zn oxide (In:Zn = 1:3)", "cell": {"name": "cell 2, site 141", "atoms_with_no_defect": "In18 Zn54 O81", "side_Å": 12.27, "film's_density_g/cm³": 6.03}, "charge": "−1", "hydrogen_is": "H on metal", "atoms_within_4_Å_of_the_defect_or_described_below,_by_their_numbers_in_this_cell,_xyz_in_Å": "H 153: 0.00 0.00 0.00; Zn 56: 1.43 -0.21 -0.75; Zn 30: -0.28 -0.81 1.51; O 144: -0.97 -2.27 0.43; Zn 31: -0.87 1.18 -2.13; O 133: 0.80 2.17 1.18; O 137: 1.14 1.34 -1.93; Zn 32: -0.62 -2.04 -1.56; O 106: -1.25 2.30 -0.58; Zn 71: -1.20 2.09 1.40; O 92: 1.47 -0.82 2.32; O 141: 1.35 -2.06 -1.48; Zn 60: 0.75 2.75 -0.60; O 147: -1.45 0.45 2.50; O 91: -1.37 -0.61 -2.65; O 128: 3.23 0.22 -0.05; In 10: 2.58 0.92 1.84; O 134: -3.66 -0.34 -0.68; In 16: -3.07 -2.19 0.05", "about_this_form": ["This form came from a search for H on metal, which usually isn't the lowest at this charge: in r²SCAN a hydroxyl beside a metal–metal bond is often lower.", "The film doesn't go back once this defect is undone, so its changes include a lasting rearrangement."], "atoms": [{"line": "O 1s of atom 128", "is": "the most changed O within 4 Å", "neighbours_(and_how_many_O_each_metal_has)": "Zn at 1.98 Å (3 O), Zn at 1.98 Å (4 O), Zn at 2.00 Å (4 O), In at 2.13 Å (6 O)", "from_the_defect_Å": 3.24, "in_the_perfect_film": "Zn at 1.96 Å (4 O), Zn at 1.99 Å (4 O), Zn at 2.02 Å (4 O), In at 2.14 Å (6 O)", "moved_from_there_Å": 0.15, "initial-state_shift_in_r²SCAN_eV": 0.51, "of_which_the_change_from_the_perfect_film_eV": 0.36, "shift_with_the_hole_eV": {"r²SCAN": 0.59, "LAK": 0.59, "HSE06": 0.59}}, {"line": "Zn 2p of atom 56", "is": "the nearest metal to an H on metal", "neighbours": "O at 1.97, 1.98 and 1.99 Å; H at 1.63 Å; nearest metal Zn at 2.87 Å", "from_the_defect_Å": 1.63, "in_the_perfect_film": "O at 1.95, 1.95, 2.00 and 2.02 Å; nearest metal Zn at 2.90 Å", "moved_from_there_Å": 0.14, "initial-state_shift_in_r²SCAN_eV": 0.57, "of_which_the_change_from_the_perfect_film_eV": 0.4, "shift_with_the_hole_eV": {"r²SCAN": 0.35, "LAK": 0.34, "HSE06": 0.32}}], "other_atoms_within_4_Å": {"columns": "the atom (and its neighbours), its distance from the defect in Å, its initial-state shift in r²SCAN, and the change in that from the perfect film, in eV", "rows": ["Zn 30 (3 O and 1 H, was 4 O) 1.73 0.17 0.41", "O 144 (InZn3) 2.50 0.11 -0.12", "Zn 31 (4 O) 2.58 -0.09 0.03", "O 133 (InZn3, was InZn4) 2.60 -0.44 0.04", "O 137 (InZn3) 2.61 -0.01 0.17", "Zn 32 (4 O) 2.64 0.14 0.05", "O 106 (InZn3) 2.68 -0.01 -0.12", "Zn 71 (4 O) 2.79 -0.01 -0.54", "O 92 (In2Zn) 2.87 -0.20 0.29", "O 141 (InZn3) 2.88 0.46 -0.15", "Zn 60 (4 O, was 5 O) 2.92 -0.07 0.14", "O 147 (InZn3) 2.93 0.48 0.01", "O 91 (Zn4) 3.04 -0.12 -0.07", "In 10 (6 O) 3.31 -0.18 0.17", "O 134 (InZn3) 3.74 -0.10 -0.14", "In 16 (5 O) 3.77 0.12 -0.07"]}, "initial-state_shifts_in_r²SCAN_of_the_cell's_81_O": {"mean_change_from_the_perfect_film_of_the_10_within_4_Å_eV": 0.03, "greatest_eV": {"here": 0.63, "at_the_same_sites_in_the_perfect_film": 0.61}, "number_over_+0.8_eV": {"here": 0, "at_the_same_sites_in_the_perfect_film": 0}}, "rough_addition_to_the_shifts_beside_the_defect_if_it_were_alone,_with_no_background_or_free_carriers,_as_a_point_charge_in_the_film's_calculated_static_permittivity_eV": -0.21, "mean_seconds_for_one_hole_on_16_vCPUs,_with_the_last_two_starting_from_r²SCAN's_orbitals": {"the start in PBEsol": 408, "r²SCAN": 314, "LAK": 432, "HSE06": 1612}, "run_times": ["r²SCAN ground state, with core levels and field gradients, in VASP, 2 runs (153 to 154 atoms): 330 to 488 s each on 16 vCPUs (Intel Xeon).", "single points with a core hole in r²SCAN, then LAK, then HSE06, in VASP, 2 runs (154 atoms): 2,585 to 2,947 s each on 16 vCPUs (Intel Xeon).", "LAK ground state, with core levels and field gradients, in VASP (154 atoms): 529 s on 16 vCPUs (AMD EPYC).", "HSE06 ground state, with core levels and field gradients, in VASP (154 atoms): 3,598 s on 16 vCPUs (AMD EPYC)."]}